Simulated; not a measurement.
{"formula": "Na4TaN3", "space_group": "Ibca", "property": "electric field gradients and quadrupole couplings", "method": {"name": "r²SCAN", "program": "dft", "known_error": "In our tests on 74 crystals, 83 quadrupole couplings of various elements lay typically 10% from the measured ones, and within 25% four times in five, though small ones can be far off."}, "notes": ["The gradients are for atoms at rest. Vzz is the tensor's principal value of largest size. A coupling is the size of eQVzz/h, for the isotope's tabulated quadrupole moment Q (Stone, IAEA, INDC(NDS)-0833, 2021). A site's number counts its element's sites in the structure's order.", "Spin–orbit coupling is left out, which can move the gradients at and beside Ta. In our tests it moved some heavy elements' by next to nothing, and Bi's in Bi₂Se₃ by over half.", "The remaining notes are on the crystal's structure and ground state.", "The gap in r²SCAN is typically 20 to 30% too narrow, by our tests."], "structure": {"cell": {"a": 5.573, "b": 10.954, "c": 15.357}, "sites": [["Na", "8c", 0.1396, 0, 0.25], ["Na", "8e", 0, 0.25, 0.2183], ["Na", "16f", 0.0242, 0.0527, 0.0806], ["Ta", "8e", 0, 0.25, 0.4219], ["N", "8d", 0.25, 0.3262, 0], ["N", "16f", 0.1356, 0.1278, 0.8465]], "relaxed_in": "r²SCAN", "starting_structure": "a guess, made by putting other elements into another crystal's structure, and relaxing or resizing it with learned potentials"}, "values": {"sites": {"Na1": {"Vzz_1e21_V_per_m2": -0.71, "asymmetry": 0.28, "Vzz_axis": "at 32° to its shortest bond (to N)", "isotope": "23Na", "quadrupole_coupling_size_MHz": 1.78, "highest_NQR_line_MHz": 0.903}, "Na2": {"Vzz_1e21_V_per_m2": 0.9, "asymmetry": 0.32, "Vzz_axis": "at 52° to its shortest bond (to N)", "isotope": "23Na", "quadrupole_coupling_size_MHz": 2.27, "highest_NQR_line_MHz": 1.15}, "Na3": {"Vzz_1e21_V_per_m2": 3.07, "asymmetry": 0.13, "Vzz_axis": "at 77° to its shortest bond (to N)", "isotope": "23Na", "quadrupole_coupling_size_MHz": 7.71, "highest_NQR_line_MHz": 3.87}, "Ta": {"Vzz_1e21_V_per_m2": 8.36, "asymmetry": 0.77, "isotope": "181Ta", "quadrupole_coupling_size_MHz": 641, "highest_NQR_line_MHz": 129}, "N1": {"Vzz_1e21_V_per_m2": -1.49, "asymmetry": 0.69, "isotope": "14N", "quadrupole_coupling_size_MHz": 0.734, "highest_NQR_line_MHz": 0.678}, "N2": {"Vzz_1e21_V_per_m2": -2.42, "asymmetry": 0.69, "isotope": "14N", "quadrupole_coupling_size_MHz": 1.2, "highest_NQR_line_MHz": 1.11}}}, "ground_state": {"method": "r²SCAN", "program": "dft", "energy_above_hull_meV_per_atom": 0, "magnetic_order": "none"}, "run_times": {"this_property": ["r²SCAN single point with electric field gradients (32 atoms, 96 k-points): 17 s on 16 vCPUs (Intel Xeon)."]}}